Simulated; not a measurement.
{"kind": "the pinning of a ferroelectric domain wall by a point defect", "material": "Hf₀.₅Zr₀.₅O₂ (ordered, in planes that alternate along c)", "phase": "the polar orthorhombic phase (Pca2₁), with its long axis a, its polar and spacer layers of oxygen stacked along b, and its polar axis c. Its non-polar parent is taken as the cubic fluorite", "condition": "a bulk crystal strained across its polar axis, by +1% in both directions, with c relaxed, as in a film", "wall": "180° wall on (010), with the tetragonal pattern reversed and the polar layers in register, which is locally Pbca", "domains": "B is A under the operation (a,b,−c) about a cation's site of the cubic fluorite. The tetragonal pattern is the oxygen columns' alternating shift along a.", "route": "As the wall moves, the threefold oxygens pass through the cations' plane, into the next tetrahedron along c. A layer that is half switched shears towards the monoclinic phase, and isn't counted as a form of this wall.", "defect": "Si in place of Hf, neutral", "site": "at (0, 0, 0) of the non-polar parent's cell", "method": "Plane-wave PAW DFT at 0 K, with no applied field and no zero-point energy, in our DFT code, whose builds are named with the runs below. The main method is r²SCAN+rVV10, on whose forces the structures were relaxed. The periodic cell has 168 sites and two walls, and is 36 Å long. Its vectors are held at the clean cell's, midway through a step. The defect repeats every 7.3 Å along the wall, one to 53 Å², and every energy is for that area. One wall was put at 4 places, 5.1 Å apart. At each, the defect began on its own site, wherever the switching had carried that, and its diffusion wasn't searched. Deep in a domain the defect lies 11.4 Å or more from either wall. Each time DFT relaxed it, the learned potential PET-MAD then relaxed 11 shaken copies, and DFT tried the lowest other forms that it found, and those from the wall's other places, if any. PET-MAD also relaxed up to 8 starts each time with one nearby oxygen moved by about 1 Å. DFT tried up to three low forms from those, and any like forms from the other places, short of a hop, which lowered none of the structures. A wall's stated distance leaves out any slide or lean of under a fifth of a step. At its lowest place, the host's moves and any empty site count from a clean cell whose wall lies only about there, which can shift them by 0.1 Å or more. A climbing elastic band joins each place to the next. It began on the clean wall's path, and on another too where PET-MAD found a lower one from other orders of the moving rows. The values in r²SCAN, PBEsol, LDA and HSE06 are single points on the main method's structures, stretched to each one's own lattice, which tend to agree better than separate relaxations would. Our DFT code's energies are on a shifted 2×2×1 k-mesh, at a cutoff of 540 eV (510 in HSE06). Its search for lower electronic states was on for each of those points, which were closed shells, without spin.", "numerical_checks": "For 55 cases in AlN, GaN and ZnO, a cell of 1.5 or 2 times the area, with longer columns, changed 54 bindings by 0.012 eV on average (7% of their mean size, and 0.15 eV at most, though some under 0.04 eV rose by half or more), and one by 0.22 eV, or 46% (GaN's N vacancy with a charge of +3, which took another form in the wider cell). But the barrier through the defect, less the clean wall's, fell in 46 of the 47 that have one, on average by about 100% of its mean size, and in nine enough to change its sign. For three defects in PbTiO₃, at 2.25 times the area, those two changes were 27% and 87%. For six at HfO₂'s Pbca wall, at twice the area, they were 7% and 104%, and for a charged vacancy the second changed sign. At another of HfO₂'s (010) walls three bindings fell by 8 to 38%, most for a charged vacancy that had held the wall partway through a step. So barriers, and such bindings, hold only for the cell that is named. Other walls of fluorites, and the niobates, hadn't been compared so. In 16 cases VASP's bindings on the same structures differed by 4% on average. Three times as many shaken copies changed none of 15 defects in AlN, HfO₂ and PbTiO₃ by over 1 meV, but shakes can miss a lower form altogether. Only fluorites can have had such starts, and the method says if they did. ", "series": ["The 180° wall on (010), with the tetragonal pattern reversed and the polar layers in register, which is locally Pbca, moving so that the threefold oxygens pass through the cations' plane, into the next tetrahedron along c, in Hf₀.₅Zr₀.₅O₂ (ordered, in planes that alternate along c), a bulk crystal strained across its polar axis, by +1% in both directions, with c relaxed, as in a film, with a defect at (0, 0, 0) of the non-polar parent's cell, in a supercell of 168 sites, changing the defect", "The 180° wall on (010), with the tetragonal pattern reversed and the polar layers in register, which is locally Pbca, moving so that the threefold oxygens pass through the cations' plane, into the next tetrahedron along c, in Hf₀.₅Zr₀.₅O₂ (ordered, in planes that alternate along c), with Si in place of Hf, neutral, at (0, 0, 0) of the non-polar parent's cell, changing the biaxial strain"], "lab_check": "No measured wall energy, barrier or binding energy was found for HfO₂ or ZrO₂, so these values are unchecked. Of the first twelve 180° walls calculated in Hf₀.₅Zr₀.₅O₂, the main method's lowest is the one that is locally Pbca, which is the one that has been imaged (PMC8814215). That is a weak test, since earlier calculations agree. A preprint's line scans find more La at two of HfO₂'s walls than in the domains (arXiv:2603.15041), and our mark, set beforehand, was that La paired with a vacancy binds by over 0.05 eV at more than half of the walls. It does so at four of the six that were calculated, one of them by only 0.07 eV, and the other two give no binding, since the vacancy hops. That too is weak, as it tests only a sign, and our rule for telling a hop was settled after those runs.", "doubts": ["Some of these results are doubtful; see the notes after them."], "frame": "The wall lies in the xy plane, with the domain A above it and B below, and a step moves it upwards, so that B grows. From the non-polar parent, A's cations are shifted against its anions towards +x, and B's towards −x, and at a 90° wall both towards +z as well. A row is a line of atoms along x.", "meanings": "The binding energy is how far the lowest of the wall's places lies below the defect deep in the domain that it prefers. It's about zero or negative for a defect that repels the wall. The highest climb is the largest rise from any place to a later one as the wall passes, where steps beyond those calculated are taken to have the clean barrier.", "binding_energy_eV": {"r²SCAN+rVV10": -0.033, "r²SCAN": -0.035, "PBEsol": -0.028, "LDA": -0.027, "HSE06": -0.033}, "energy_deep_in_B_less_that_deep_in_A_eV": {"r²SCAN+rVV10": 0.0, "r²SCAN": -0.001, "PBEsol": 0.0, "LDA": 0.002, "HSE06": 0.0}, "clean_wall's_barrier_eV": {"r²SCAN+rVV10": 0.78, "r²SCAN": 0.82, "PBEsol": 0.762, "LDA": 0.783, "HSE06": 0.897}, "barrier_of_the_step_through_the_defect_upwards_and_downwards_eV": {"r²SCAN+rVV10": [1.048, 0.703], "r²SCAN": [1.028, 0.726], "PBEsol": [1.083, 0.684], "LDA": [1.169, 0.71], "HSE06": [1.053, 0.773]}, "highest_climb_to_pass_the_defect_upwards_and_downwards_eV": {"r²SCAN+rVV10": [1.401, 1.401], "r²SCAN": [1.373, 1.374], "PBEsol": [1.254, 1.254], "LDA": [1.338, 1.337], "HSE06": [1.37, 1.37]}, "agreement": "The methods agree on the sign of the defect's binding energy to the wall, and span 23% of the largest value. The methods agree on the sign of the barrier of the step through the defect, as the mean of its two directions, less the clean wall's, and span 90% of the largest value. The methods agree on the sign of the highest climb to pass the defect, in the harder direction, less the clean wall's barrier, and span 24% of the largest value.", "as_the_wall_passes": {"states": ["defect deep in A", "wall 8.9 Å below the defect", "top of band 1", "wall 3.8 Å below the defect", "top of band 2", "wall 1.3 Å above the defect", "top of band 3", "wall 6.3 Å above the defect", "defect deep in B"], "energies_eV": {"r²SCAN+rVV10": [0.0, 0.033, 1.061, 0.226, 1.274, 0.571, 1.401, 0.057, 0.0], "r²SCAN": [0.0, 0.034, 1.101, 0.27, 1.299, 0.573, 1.373, 0.054, -0.001], "PBEsol": [0.0, 0.028, 0.98, 0.087, 1.17, 0.485, 1.254, 0.046, 0.0], "LDA": [0.0, 0.027, 0.984, 0.068, 1.237, 0.526, 1.338, 0.048, 0.002], "HSE06": [0.0, 0.033, 1.159, 0.229, 1.282, 0.509, 1.37, 0.05, 0.0]}}, "in_r²SCAN+rVV10": {"clean_wall_energy_mJ_per_m2": -9, "single_domain": {"lattice_Å": {"a": 5.303, "b": 5.089, "c": 5.032}, "tensile_stress_GPa": {"a": 4.4, "b": 4.6, "c": 0.0}, "change_of_polarisation_as_the_wall_passes_by_Berry_phases_µC_per_cm2": 136.8}, "deep_in_A": {"Si in place of Hf": {"distances_to_the_nearest_counter_ions_Å": [1.67, 1.68, 1.69, 1.69, 2.67, 2.67, 2.68, 2.82], "Bader_charge": 3.3}, "furthest_move_of_a_host_atom": "O, by 0.83 Å"}, "deep_in_B": {"Si in place of Hf": {"distances_to_the_nearest_counter_ions_Å": [1.67, 1.68, 1.69, 1.69, 2.67, 2.67, 2.68, 2.82], "Bader_charge": 3.3}, "furthest_move_of_a_host_atom": "O, by 0.83 Å"}, "at_the_lowest_of_the_wall's_places": {"Si in place of Hf": {"distances_to_the_nearest_counter_ions_Å": [1.67, 1.68, 1.69, 1.69, 2.66, 2.67, 2.69, 2.82], "Bader_charge": 3.3}, "furthest_move_of_a_host_atom": "O, by 0.82 Å"}}, "from_the_last_filled_level_to_the_first_empty_one_on_the_k-mesh_deep_in_A_deep_in_B_and_at_the_lowest_place_eV": {"r²SCAN+rVV10": [4.44, 4.45, 4.45], "HSE06": [5.55, 5.56, 5.56], "with_the_walls_and_no_defect": {"r²SCAN+rVV10": 4.58, "HSE06": 5.7}}, "structure_in_r²SCAN+rVV10": {"about": "The atoms within 3.9 Å of the defect at the lowest of the wall's places, in Å from it.", "atoms": ["Si 0.000 0.000 0.000", "O 0.871 -0.801 -1.184", "O -1.215 0.806 -0.840", "O -0.911 -0.978 1.035", "O 1.133 0.860 0.915", "O -1.270 1.629 1.683", "O 1.293 1.789 -1.497", "O 1.529 -1.702 1.410", "O -1.548 -1.789 -1.537", "Zr -2.356 -0.064 2.499", "Zr -2.342 2.536 0.163", "Zr 2.455 -0.072 2.451", "Zr 2.449 0.030 -2.488", "Zr -2.381 -0.073 -2.552", "Hf 0.040 -2.505 2.500", "Zr 2.511 2.496 -0.063", "Hf 0.085 -2.557 -2.500", "O 0.740 -0.656 3.520", "Zr -2.521 -2.807 -0.063", "O 1.165 -3.524 -1.044", "Zr 2.690 -2.768 0.163"]}, "notes_on_the_results": {"doubts": ["Band 2 has more humps than its images resolve, so a lower form or path may have been missed.", "Band 3 has more humps than its images resolve, so a lower form or path may have been missed."]}, "run_times": ["r²SCAN+rVV10 relaxation of the unit cell in our DFT code, with starts or steps proposed by the learned potential PET-MAD, and its Berry phases, 2 runs (12 atoms): 55 to 118 s each on 8 vCPUs (AMD EPYC).", "r²SCAN+rVV10 relaxations and elastic bands of a clean wall in our DFT code, with starts or steps proposed by the learned potential PET-MAD and a rough term for long-range fields (84 atoms): 1,960 s on 16 vCPUs (AMD EPYC).", "r²SCAN+rVV10 single points in our DFT code, with a search for lower electronic states, 3 runs (84 to 168 atoms): 310 to 1,343 s each on 16 vCPUs (AMD EPYC, Intel Xeon).", "r²SCAN+rVV10 relaxations and elastic bands of the clean wall in the defect's cell, in our DFT code, with starts or steps proposed by the learned potential PET-MAD (168 atoms): 2,421 s on 16 vCPUs (AMD EPYC).", "r²SCAN+rVV10 relaxations of the defect with the wall at one place, in our DFT code, with starts or steps proposed by the learned potential PET-MAD, 6 runs (168 atoms): 206 to 891 s each on 16 vCPUs (AMD EPYC, Intel Xeon).", "r²SCAN+rVV10 relaxations in our DFT code, where the defect's forms at the wall's places differed, from each other's (168 atoms): 1,934 s on 16 vCPUs (AMD EPYC).", "a search by the learned potential PET-MAD for forms of the defect with one anion moved far, and r²SCAN+rVV10 relaxations in our DFT code of any low ones, 6 runs: 76 to 155 s each on 16 vCPUs (AMD EPYC, Intel Xeon).", "r²SCAN+rVV10 elastic bands of one step of the wall, in our DFT code, with starts or steps proposed by the learned potential PET-MAD, 3 runs (168 atoms): 2,897 to 3,131 s each on 16 vCPUs (AMD EPYC, Intel Xeon).", "r²SCAN relaxation of the unit cell in our DFT code, with starts or steps proposed by the learned potential PET-MAD, and its Berry phases, 2 runs (12 atoms): 61 to 97 s each on 8 vCPUs (AMD EPYC).", "r²SCAN single points in our DFT code, with a search for lower electronic states, 2 runs (168 atoms): 679 to 2,566 s each on 16 vCPUs (Intel Xeon).", "PBEsol relaxation of the unit cell in our DFT code, with starts or steps proposed by the learned potential PET-MAD, and its Berry phases, 2 runs (12 atoms): 62 to 91 s each on 8 vCPUs (AMD EPYC).", "PBEsol single points in our DFT code, with a search for lower electronic states, 2 runs (168 atoms): 178 to 1,393 s each on 16 vCPUs (AMD EPYC, Intel Xeon).", "LDA relaxation of the unit cell in our DFT code, with starts or steps proposed by the learned potential PET-MAD, and its Berry phases, 2 runs (12 atoms): 55 to 94 s each on 8 vCPUs (AMD EPYC).", "LDA single points in our DFT code, with a search for lower electronic states, 2 runs (168 atoms): 146 to 506 s each on 16 vCPUs (AMD EPYC, Intel Xeon).", "HSE06 relaxation of the unit cell in our DFT code, with starts or steps proposed by the learned potential PET-MAD, 2 runs (12 atoms): 60 to 105 s each on 8 vCPUs (AMD EPYC).", "HSE06 single points in our DFT code, with a search for lower electronic states, 2 runs (168 atoms): 97 to 167 s each on one H100."]}